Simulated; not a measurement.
{"formula": "K2CeSb2S6", "space_group": "C2/m", "property": "band gap", "method": {"name": "HSE06, without phonons or spin–orbit coupling, but for the values that name the coupling", "program": "dft", "known_error": "In our three tests on gaps that end in an empty f level, HSE06 without spin–orbit coupling lay 0 to 1.1 eV above the measured optical gap."}, "notes": ["The change that spin–orbit coupling makes to the gap is from HSE06 made self-consistent with it.", "Coordinates of k are in the reciprocal axes of the conventional cell.", "The remaining notes are on the crystal's structure and ground state.", "r²SCAN leaves the 4f electron of trivalent Ce at the Fermi level, which can make an insulator a metal. A partly filled 4f shell has several states in r²SCAN, and a calculation can end in one that is up to 0.1 eV per atom above the lowest."], "caution": "The crystal's structure or ground state is in some doubt; see the notes after the results.", "values": {"band_gap_eV": 1.48, "gap_type": "indirect", "valence_top_at": "zone-boundary point k = (0, 0, 0.5)", "conduction_bottom_at": "zone-boundary point k = (0.5, 0.5, −0.5)", "least_direct_gap_eV": 1.54, "least_direct_gap_at": "zone-boundary point k = (0, 0, 0.5)", "band_gap_with_spin_orbit_eV": 1.35, "least_direct_gap_with_spin_orbit_eV": 1.39}, "structure": {"cell": {"a": 6.944, "b": 12.079, "c": 7.748, "beta": 107.91}, "sites": [["K", "4g", 0, 0.168, 0], ["Ce", "2c", 0, 0, 0.5], ["Sb", "4h", 0, 0.3313, 0.5], ["S", "4i", 0.2592, 0, 0.2999], ["S", "8j", 0.2324, 0.168, 0.6993]], "relaxed_in": "r²SCAN+rVV10", "starting_structure": "a calculated one from the Alexandria database"}, "ground_state": {"method": "r²SCAN+rVV10", "program": "dft", "energy_above_hull_meV_per_atom": 59, "band_gap_eV": 0.63, "band_gap_with_spin_orbit_eV": 0.54, "magnetic_order": "none"}, "notes_on_the_results": {"notes": ["The remaining notes are on the crystal's structure and ground state.", "Its Ce comes out tetravalent, with no moment, which is doubtful in a compound without N, O, F or Cl: in our tests Ce was trivalent in all 30 such compounds that had a gap and a measured structure, though most of their formulas ask for that. So the real crystal, if it exists, may have moments on Ce, and then a narrower gap or none, whatever the method's usual error."]}, "run_times": {"this_property": ["HSE06 single point with band energies, 2 runs (11 atoms): 30 s (18 k-points, bands at 2 k-points) and 3.5 min (48 k-points, bands at 5 k-points) on 16 vCPUs.", "HSE06+SOC single point with band energies (11 atoms, 18 k-points, bands at 2 k-points): 5.2 min on 16 vCPUs (Intel Xeon).", "Together these used 2.5 vCPU-hours."]}}